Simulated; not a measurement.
{"formula": "La4RuIr", "space_group": "Cmmm", "property": "plasma frequency and Fermi velocity", "method": {"name": "r²SCAN", "program": "The DFT code and BoltzTraP2 26.3.1", "known_error": "In our tests on 28 metals, its plasma frequencies missed the measured ones by 13% in the median and were mostly too high, most of all in the magnets Fe and FeSn, at 1.7 and 2.6 times the measured."}, "notes": ["BoltzTraP2 interpolated the bands from 173 irreducible k-points. The sums over the Fermi surface are at 300 K, without spin–orbit coupling. The plasma frequency is Drude's, unscreened. All electrons are taken to have one mean free path λ, which isn't calculated. Correlations that make electrons heavier are left out."], "values": {"plasma_frequency_eV": 2.62, "rms_fermi_velocity_1e5_m_per_s": 3.67, "resistivity_times_mean_free_path_1e-16_ohm_m2": 27.2, "lowest_plasma_frequency_eV": 2.4, "highest_plasma_frequency_eV": 2.91, "resistivity_times_mean_free_path_along_best_axis_1e-16_ohm_m2": 21.9, "resistivity_times_mean_free_path_along_worst_axis_1e-16_ohm_m2": 31.8}, "structure": {"cell": {"a": 9.534, "b": 9.586, "c": 4.319}, "sites": [["La", "4g", 0.3005, 0, 0], ["La", "4j", 0, 0.1948, 0.5], ["Ru", "2a", 0, 0, 0], ["Ir", "2c", 0.5, 0, 0.5]], "relaxed_in": "r²SCAN", "starting_structure": "a calculated one from the Alexandria database"}, "ground_state": {"method": "r²SCAN", "program": "dft", "energy_above_hull_meV_per_atom": 18, "magnetic_order": "none"}, "notes_on_the_results": {"notes": ["The plasma frequency is 2.91 eV along c, 2.50 along b and 2.40 along a, with a root mean square of 2.62. On their own k-mesh, these sums have 0.64 states per eV and atom at the Fermi level.", "The resistivity times λ is 21.9 × 10⁻¹⁶ Ω m² along c, 30.3 along b and 31.8 along a, with a harmonic mean of 27.2."]}, "run_times": {"this_property": ["r²SCAN single point with band energies (6 atoms, 216 k-points, bands at 72 k-points): 20 s on 4 vCPUs (AMD EPYC).", "r²SCAN single point with band energies, 2 runs (6 atoms, 216 k-points): 11 s (bands at 173 k-points) and 15 s (bands at 320 k-points) on 16 vCPUs (AMD EPYC).", "BoltzTraP2, band interpolation and Boltzmann transport, 2 runs (6 atoms, 6 bands): 3 s (72 irreducible k-points) and 4 s (173 irreducible k-points) on 4 vCPUs (AMD EPYC).", "Together these used 8.7 vCPU-minutes."]}}